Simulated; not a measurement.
{"formula": "CdO", "space_group": "Fm-3m", "property": "sound speeds, the Debye temperature, and rough estimates of the thermal conductivity", "method": {"name": "Christoffel's equation for sound, starting from the crystal as relaxed in BEEF-vdW", "program": "VASP 6.6.1", "run_in": "BEEF-vdW", "by_quantity": ["Debye temperature, longitudinal speed of sound, transverse speed of sound: BEEF-vdW, from the elastic constants"], "in_general": "The elastic constants, from strained cells in the ground state's own method, give the speeds and the Debye temperature. Cahill's model gives the conductivity of a glass, and Slack's formula a rough one for the crystal, with no scattering calculated and the anharmonicity guessed from Poisson's ratio. In our test on 51 measured crystals, with r²SCAN's elastic constants, Slack's was typically off by a factor of 2.6, either way. The ground state's own program gives the stresses. Our own scripts fit the elastic constants to them, and apply the published formulas."}, "structure": {"cell": {"a": 4.794}, "sites": [["Cd", "4a", 0, 0, 0], ["O", "4b", 0.5, 0.5, 0.5]], "relaxed_in": "BEEF-vdW", "starting_structure": "a measured one from the Crystallography Open Database"}, "values": {"longitudinal_sound_speed_of_a_polycrystal_in_km/s": 4.85, "shear_sound_speed_of_a_polycrystal_in_km/s": 2.43, "Debye_mean_of_the_sound_speeds_in_km/s": 2.72, "highest_sound_speed_in_any_direction_in_km/s": 4.89, "lowest_sound_speed_in_any_direction_in_km/s": 2.33, "acoustic_impedance_of_a_polycrystal_in_MRayl": 37.5, "Debye_temperature_from_the_elastic_constants_in_K": 338, "least_lattice_thermal_conductivity_at_300_K_by_Cahill's_model_in_W/(m_K)": 0.85, "lattice_thermal_conductivity_at_300_K_by_Slack's_formula_in_W/(m_K)": null}, "notes_on_the_results": {"notes": ["Sound, from the elastic constants by VASP's BEEF-vdW: in a polycrystal 4.85 km/s lengthwise and 2.43 in shear, from a bulk modulus of 121 GPa, a shear modulus of 45.6 GPa and a density of 7.74 g/cm³. Its acoustic impedance is 37.5 MRayl.", "The three waves' speeds in km/s are 4.79, 2.49 and 2.49 along a. Over all directions they range from 2.33 to 4.89.", "Debye temperature: 338 K, from a mean speed of 2.72 km/s, which is over the single crystal's directions and weights the slowest waves most.", "Cahill's model gives 0.85 W/(m K) at 300 K for the conductivity that its lattice would have as a glass, which is roughly the least that it could have.", "In BEEF-vdW it is a metal, whose electrons carry and scatter heat, so Slack's estimate is left out."]}, "run_times": {"this_calculation": ["The learned potential PET-OMat, finite-difference Hessian to precondition DFT's relaxation, 2 runs (2 atoms): 1 s each on 4 vCPUs (AMD EPYC).", "VASP, BEEF-vdW relaxation in a fixed cell for the elastic constants, 2 runs (2 atoms, 24×24×24 k-mesh, 1 step): 81 s to 3.9 min each on 16 vCPUs.", "Together these used 83 vCPU-minutes."]}}